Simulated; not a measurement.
{"formula": "ScNiBN", "space_group": "P4/nmm", "property": "optical response and colour of a metal", "method": {"name": "r²SCAN", "program": "dft", "known_error": "In our tests on 21 metals, its reflectance near 633 nm missed the measured one by 4 percentage points in the median, but by 19 to 28 in copper, TiN and AuAl₂, and in an earlier test by 38 in VN."}, "notes": ["The spectrum is that of independent particles, without local fields or spin–orbit coupling. The free electrons' damping isn't calculated, but taken as 0.1 eV. The transitions between bands are smeared by 0.1 eV, and their lifetimes, which would smooth peaks and dips, are left out.", "A reflectance is a flat surface's at normal incidence, and the colour is that of its mirror reflection in daylight. They and ε are means over polarisations. The film is free-standing and has that mean ε, and the sunlight is AM1.5G. The sphere is far smaller than the wavelength, and a value for a range is a mean over photon energy. The dip is the lowest clear local minimum from 390 to 750 nm, and its place is only rough.", "The lowest plasmon is taken as the first energy at which ε₁ rises through zero with an ε₂ under 2, or under 5 if that zero is sharp. The strongest peak of energy loss can lie far higher."], "structure": {"origin_choice": 2, "cell": {"a": 3.314, "c": 7.307}, "sites": [["Sc", "2c", 0.25, 0.25, 0.3407], ["Ni", "2a", 0.75, 0.25, 0], ["B", "2c", 0.25, 0.25, 0.8313], ["N", "2c", 0.25, 0.25, 0.6338]], "relaxed_in": "r²SCAN", "starting_structure": "a calculated one, made by putting other elements into a structure from the Materials Project or the Crystallography Open Database and relaxing it with the learned potential PET-OMat"}, "values": {"unscreened_plasma_energy_of_free_electrons_eV": 4.67, "least_unscreened_plasma_energy_over_polarisations_eV": 4.47, "polarisation_of_plasmon_and_onset": "along c", "lowest_plasmon_eV": 5.63, "interband_onset_eV": null, "reflectance_percent": {"450 nm": 36, "550 nm": 33, "633 nm": 33, "650 nm": 35}, "permittivity_at_633_nm": {"ε1": 3.1, "ε2": 7.4}, "dip_in_reflectance": {"wavelength_nm": 590, "reflectance_percent": 31}, "interband_ε2": {"0.5 eV": 18, "0.75 eV": 8.7, "1 eV": 6.6, "1.25 eV": 11, "1.5 eV": 12, "2 eV": 7.1, "3 eV": 9.6, "5 eV": 6.7}, "colour_CIELAB": {"L*": 64, "a*": -1, "b*": -4, "C*": 4}, "sunlight_absorbed_by_an_opaque_piece_percent": 53, "daylight_through_a_10_nm_film_percent": 43, "width_of_hyperbolic_range_eV": 0.0, "absorption_of_a_small_sphere_in_water_um2_per_um3": {"400 to 700 nm": 17, "700 to 1350 nm": 12}, "mean_interband_ε2_from_800_to_2500_nm": 10}, "ground_state": {"method": "r²SCAN", "program": "dft", "energy_above_hull_meV_per_atom": 23, "magnetic_order": "none"}, "notes_on_the_results": {"notes": ["The free electrons' plasma energy is 4.67 eV (4.5 across c and 5.0 along c). The plasmon is given for light polarised along c, where the crystal conducts best. That polarisation's ε₁ first rises through zero at 1.44 eV, but with an ε₂ of 12 that is too damped to count as a plasmon. The lowest zero that is sharp, or has little loss, is the plasmon at 5.63 eV. By axis, the lowest plasmons are: none under 8 eV (a zero at 1.17 eV is too damped) across c and 5.63 eV (a zero at 1.44 eV is too damped) along c.", "Up to 8 eV, the mean ε₂ of the transitions between bands has local peaks of 12 at 1.4 eV, 11 at 2.6 eV, 8.6 at 5.4 eV and 6.0 at 7.4 eV. For light polarised along c, the ε₂ of the transitions between bands is already over 1 at 0.3 eV, the lowest energy that is looked at, so no onset is given. A clear window, in which it stays under 1 just above the plasmon, is looked for only where the plasmon lies under 5 eV.", "At 633 nm, depending on the polarisation, it reflects 32% across c and 35% along c, a contrast of 3 points.", "Between 0.5 and 5 eV, a small sphere of it in water absorbs with its most prominent peak at 1.88 eV, where its cross-section for each volume is 19 μm² per μm³ and ε is −0.02 + 7.1i for the polarisation that absorbs most. By 5 eV that cross-section has risen further, to 46. The sphere's plasmon needs ε₁ near −3.5 and a small ε₂.", "From 2.96 eV to 5.53 eV, ε₁ is negative for one polarisation and positive for another, and that is the widest of several such stretches. But to count as hyperbolic it has to be larger in size than ε₂ in both, and no such range is 0.05 eV wide. Within that stretch it comes nearest at 5.37 eV, where ε is 2.5 + 10i across c and −1.2 + 5.1i along c."]}, "run_times": {"this_property": ["r²SCAN single point with independent-particle optics (8 atoms, 726 k-points, 363-point k-mesh for the optics, 87 bands, k·p interpolation between the k-points): 51 s on 4 vCPUs (AMD EPYC)."]}}